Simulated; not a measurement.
{"formula": "HfCoSb", "space_group": "F-43m", "property": "point defect", "of": {"defect": "Sb vacancy"}, "method": {"name": "DD-RSH-CAM supercell at one k-point, with the atoms held where r²SCAN left them after a search in PBEsol, and corrected for its size", "program": "VASP 6.6.1, with our DFT code for the band gap and the permittivities, and pydefect 0.10.1 for the correction"}, "notes": ["This method can miss carriers that trap themselves on low-spin Co in its oxides, so it may miss one on Co here, and a shallow level may in truth be deep.", "The remaining notes are on the crystal's structure and ground state.", "The gap in r²SCAN is typically 20 to 30% too narrow, by our tests."], "caution": "Some of these results are doubtful; see the notes after them.", "values": {"host_band_gap_eV": 1.23, "stable_charges": null, "transition_levels": [{"charges": "+1/0", "above_valence_band_eV": null, "below_conduction_band_eV": null}]}, "structure": {"cell": {"a": 6.028}, "sites": [["Hf", "4a", 0, 0, 0], ["Co", "4c", 0.25, 0.25, 0.25], ["Sb", "4b", 0.5, 0.5, 0.5]], "relaxed_in": "r²SCAN", "starting_structure": "a calculated one from the Open Quantum Materials Database"}, "ground_state": {"method": "r²SCAN", "program": "our DFT code", "energy_above_hull_meV_per_atom": 0, "magnetic_order": "none"}, "notes_on_the_results": {"notes": ["Charges from +3 to −3 were calculated, in a supercell of 48 atoms whose images lie 10.4 Å apart. There, at one mean-value k-point, away from Γ, VASP relaxed 17 defect structures with PBEsol, and then, with r²SCAN, the best at each charge that the defect held. A relaxation stops, often at its first step in the second functional, once it is predicted to gain under 4 meV more in the first or 8 meV in the second, and that gain is counted. One that runs out of steps may have up to 50 meV left. The size correction (after Kumagai and Oba) uses a static permittivity of 24.", "VASP then ran DD-RSH-CAM on five of the defect's structures and on the perfect cell, with the atoms held. Those are the states that were stable in r²SCAN or might become so, and the hybrid hasn't tested any other charge. The valence-band top is the perfect cell's highest level, moved by r²SCAN's step from its k-point to the true top, and the gap of 1.2 eV is DD-RSH-CAM's by our DFT code. These values leave out spin–orbit coupling, which narrows the ground state's gap by 0.03 eV. DD-RSH-CAM's share of exact exchange falls from 100% at short range to 6% at long range, which is the inverse of the crystal's electronic permittivity, and is half way between at 0.3 Å. Where a band edge is made of d levels whose shell isn't full, DD-RSH-CAM's gap can be far too wide: by 1 to 3 eV in the monoxides from MnO to NiO (Liu et al., 2020, J. Phys.: Condens. Matter 32, 015502). In our tests it is 0.7 eV too wide in TiO₂, whose shell is empty, and in LiCoO₂, whose cobalt has no moment, it is 6.5 eV where HSE06 gives 4.2.", "In a hybrid, at least one of this crystal's defects came out stable throughout the gap with its spin spread over many atoms. So the host's own atoms probably take moments in any cell that has spin, which then lies far too low beside those that were run without it. No charge or level here is settled.", "The study in r²SCAN has these doubts. A separate search, for the crystal's doping limits, found this defect lower, with a formation energy at the valence-band top of 9.32 eV at a charge of −4. So which charges are stable isn't settled, nor is any level or energy that this undercuts. The hybrid ran only on its structures, so a level beside a charge of −4 isn't settled here either.", "As the Fermi level rises through the gap, the defect's charge seems to go from +1 to 0. (+1/0) came out shallow: no deeper state of its electron was found, and a hydrogen-like model with a calculated band mass of 1.5 free-electron masses binds it by roughly 0.034 eV. No negative state was found to be stable in the gap.", "Counting from the valence-band top, the study from r²SCAN's energies, in HSE06's gap of 1.5 eV, has (+1/0) at 0.72 eV; (0/−1) at 0.81 eV; (−1/−2) at 0.97 eV. That puts (+1/0) 0.76 eV, (0/−1) 0.67 eV and (−1/−2) 0.51 eV below HSE06's conduction-band bottom.", "At a charge of +1, its 4 nearest Co (at first 2.61 Å away) move about 0.05 Å outwards, and its 6 nearest Hf (at first 3.01 Å away) move by under 0.05 Å on average.", "In DD-RSH-CAM some of the charge is in a band at a charge of 0, −1, −2 and −3, so those are left out.", "These further numbers aren't settled. A state at a charge of 0 isn't counted, since some of the charge is in a band. If it is counted, then by DD-RSH-CAM's own states, at +1, 0, −1, −2 and −3, (+1/0) lies 12.23 eV inside the valence band, and the charge is 0 throughout the gap. A level so far inside a band says little of the defect, since one of its two states is then far from the lowest at its charge. The energy of so spread an electron depends on the cell. At its one k-point, the perfect crystal's lowest empty level lies 0.35 eV above the conduction-band bottom, and the electron gains up to 0.12 eV by exchange with itself.", "In r²SCAN another spin lay about as low at a charge of −1. The hybrid wasn't run with that spin, so such a charge may be more stable than it seems here."], "on_the_method": {"known_error": "This sort of defect wasn't checked systematically, but donors' levels deeper than 0.1 eV were 0.4 eV from measured ones on average, and anion vacancies' 0.2 eV."}}, "run_times": {"this_property": ["Our DFT code, r²SCAN DFPT permittivity and Born charges with their ground state (3 atoms, 7×7×7 k-mesh, further k-points of its own for the field's response): 12 s on 4 vCPUs (AMD EPYC).", "Our DFT code, RPA@r²SCAN dielectric matrix at one q-point with its ground state (3 atoms, 2×2×2 k-mesh, 492 empty bands, 150 eV screening cutoff): 2 s on 4 vCPUs (AMD EPYC).", "Our DFT code, DD-RSH-CAM single point (3 atoms, 7×7×7 k-mesh): 23 s on 16 vCPUs (Intel Xeon).", "Our DFT code, DD-RSH-CAM's screened stand-in single point with band energies (3 atoms, 7×7×7 k-mesh, bands at 4 k-points): 34 s on 16 vCPUs (Intel Xeon).", "Our DFT code, r²SCAN single point (3 atoms, 6×6×6 k-mesh): 4 s on 4 vCPUs (Intel Xeon).", "Our DFT code, HSE06 single point with band energies (3 atoms, 7×7×7 k-mesh, bands at 4 k-points): 31 s on 16 vCPUs (Intel Xeon).", "Our DFT code, r²SCAN single point with band energies (3 atoms, 7×7×7 k-mesh, bands at 4 k-points): 3 s on 4 vCPUs (Intel Xeon).", "Our DFT code, r²SCAN DFPT Γ-point phonons, permittivity and Born charges with their ground state (3 atoms, 7×7×7 k-mesh, further k-points of its own for the field's response): 13 s on 4 vCPUs (AMD EPYC).", "pydefect, finite-size charge corrections, 24 runs: 1 to 3 s each on 4 vCPUs, summing to 51 s.", "Its runs, timed or not, include those on the perfect crystal, and the semilocal search for the defect's structures."]}}